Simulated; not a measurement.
{"formula": "Zn3BeS4", "space_group": "I-42m", "property": "point defect", "of": {"defect": "S vacancy"}, "method": {"name": "r²SCAN supercell at one k-point, searched from several starting structures in PBEsol, corrected for its size, and set against HSE06's band edges", "program": "VASP 6.6.1, with our DFT code for the band edges and the permittivity, and pydefect 0.10.1 for the correction", "known_error": "Seven anion vacancies' levels were 0.6 eV from measured ones on average; formation energies were 0.5 eV off for Schottky and Frenkel pairs, nearly all in halides, and a like calculation of neutral oxygen vacancies was 0.8 eV off."}, "notes": ["Charges from +2 to −4 were calculated, in a supercell of 48 atoms whose images lie 9.8 Å apart. There, at one mean-value k-point, away from Γ, VASP relaxed 20 defect structures with PBEsol, and then, with r²SCAN, the best at each charge that the defect held. A relaxation stops, often at its first step in the second functional, once it is predicted to gain under 4 meV more in the first or 8 meV in the second, and that gain is counted. One that runs out of steps may have up to 50 meV left. The size correction (after Kumagai and Oba) uses a static permittivity of 8.2 to 8.3 by axis.", "The remaining notes are on the crystal's structure and ground state.", "The gap in r²SCAN is typically 20 to 30% too narrow, by our tests."], "caution": "Some of these results are doubtful; see the notes after them.", "structure": {"cell": {"a": 5.262, "c": 10.485}, "sites": [["Zn", "2a", 0, 0, 0], ["Zn", "4d", 0, 0.5, 0.25], ["Be", "2b", 0, 0, 0.5], ["S", "8i", 0.2329, 0.2329, 0.382]], "relaxed_in": "r²SCAN", "starting_structure": "a calculated one from the Alexandria database"}, "values": {"host_band_gap_eV": 4.0, "stable_charges": [2, 0, -2], "further_charges_may_be_stable": true, "transition_levels": [{"charges": "+2/0", "above_valence_band_eV": 1.54, "below_conduction_band_eV": 2.46}, {"charges": "0/-2", "above_valence_band_eV": 3.38, "below_conduction_band_eV": 0.62}], "formation_energy_with_fermi_level_at_valence_band_top_eV": {"+2": -1.24, "+1": 0.7, "0": 1.85, "-1": 5.31, "-2": 8.61, "-3": 13.27}, "formation_energy_with_fermi_level_in_mid_gap_eV": 1.85, "growth_for_these_energies": {"favours_the_defect": "most", "chemical_potentials_from_elements_at_0_K_eV": {"S": -1.96}, "in_equilibrium_with": ["the phases into which the crystal would decompose, in its place", "elemental Zn", "solid BeS from the Materials Project"]}, "opposite_growth": {"chemical_potentials_from_elements_at_0_K_eV": {"S": 0.0}, "in_equilibrium_with": ["the phases into which the crystal would decompose, in its place", "elemental S"], "adds_to_formation_energy_eV": 1.96}, "capture_of_a_carrier": {"charge_before": 2, "captures": "electron", "zero_phonon_line_eV": 2.05, "relaxation_energy_eV": 0.89, "mean_phonon_energy_meV": 19, "huang_rhys_factor": 47.0, "classical_barrier_to_nonradiative_capture_eV": 0.38, "emission_peak_if_radiative_eV": 1.17, "emission_width_at_300_K_eV": 0.52}}, "ground_state": {"method": "r²SCAN", "program": "our DFT code", "energy_above_hull_meV_per_atom": 12, "magnetic_order": "none"}, "notes_on_the_results": {"notes": ["Aligned by the mean electrostatic potential, HSE06's valence-band top lies 0.46 eV below r²SCAN's, and its conduction-band bottom 0.16 eV above r²SCAN's, whose gap is 3.38 eV with the supercell's settings. Unless it is said below, a deep level stays put while those edges move, so its depth changes by that edge's shift.", "The level (+2/0) takes more than one electron at once (negative U), and there the charge +1 lies 0.40 eV higher. The level (0/−2) takes more than one electron at once, but there the charge −1 lies 0.08 eV higher, so near that a negative U isn't shown.", "At a charge of +2, its nearest Be (at first 2.13 Å away) moves about 0.55 Å outwards, and its 3 nearest Zn (at first 2.33 Å away) move about 0.55 Å outwards. At a charge of 0, its nearest Be (at first 2.13 Å away) moves about 0.5 Å outwards, and its 3 nearest Zn (at first 2.33 Å away) move about 0.45 Å inwards. At a charge of −2, one Zn atom nearby moves 1.3 Å towards the site, and then has 1 Be at 2.34 Å, 2 S at 2.64 Å and 2 Zn at 2.80 to 3.00 Å, while one other Zn atom moves 0.8 Å towards the site.", "These energies put the crystal 12 meV per atom above its competing phases of other formulas, which is within the functional's error, so it is taken as level with them, which narrows the chemical potentials' range or fixes them.", "At a charge of +2 the defect can capture an electron from the conduction-band bottom, which frees 2.05 eV. The atoms then move, by 7.0 amu^½ Å in mass-weighted distance, and give 0.89 eV to phonons, so the emission peaks at 1.17 eV. Of that relaxation, 0.10 eV is the correction for the cell's size, mostly for the ions' polarisation beyond it. The motion and its forces are only those within the cell. By the forces that set off that motion, the phonons' mean energy is 19 meV, and so the Huang–Rhys factor is 47. That makes the band 0.30 eV wide at half its height in the cold, and 0.52 eV at 300 K. The two states' parabolas cross 0.38 eV up, which is the classical barrier to capture without light. Any error in HSE06's gap passes into these energies. This capture is at the level (+2/+1), 1.95 eV above the valence-band top and 2.05 eV below the conduction-band bottom. That isn't among the levels above, since the state at a charge of +1 misses being stable by 0.40 eV where it comes nearest. In that state, with one unpaired electron and 50% of the atoms' spin on three Zn, its nearest Be (at first 2.13 Å away) moves about 0.45 Å outwards, and its 3 nearest Zn (at first 2.33 Å away) move about 0.05 Å outwards. Stiff modes rule the phonons' mean energy, so the Huang–Rhys factor is a lower bound. In our tests in GaN, this method's emission peaks were 0.15 to 0.9 eV too low.", "With the Fermi level at the valence-band top, the formation energy is 18.38 eV at a charge of −4. By these runs that charge is never stable, and in a larger cell the defect may not keep it.", "With the Fermi level less than 0.62 eV above the valence-band top its energy is below zero, so it would form until it had pushed the Fermi level back.", "The size correction reaches 2.6 eV, so the energy at a charge of −3 is less sure. Only the nearest neighbours are listed, so longer bonds may be left out. HSE06 often makes so wide a gap too narrow, by a few tenths of an eV or, in the widest, by over 2 eV, so levels may lie further from one edge or both than is given, and one just inside the true gap may be missed. The edges' error also passes into the formation energies of charged states, and of those with a shallow or localised carrier."]}, "run_times": {"this_property": ["Our DFT code, r²SCAN single point (8 atoms, 75 k-points): 5 s on 4 vCPUs (AMD EPYC).", "Our DFT code, HSE06 single point with band energies (8 atoms, 32 k-points, bands at 1 k-point): 16 s on 16 vCPUs (AMD EPYC).", "Our DFT code, r²SCAN single point with band energies (8 atoms, 147 k-points, bands at 4 k-points): 6 s on 4 vCPUs (AMD EPYC).", "Our DFT code, r²SCAN DFPT Γ-point phonons, permittivity and Born charges with their ground state (8 atoms, 75 k-points, further k-points of its own for the field's response): 39 s on 4 vCPUs (AMD EPYC).", "pydefect, finite-size charge corrections, 24 runs: 1 to 3 s each on 4 vCPUs, summing to 48 s.", "Its runs, timed or not, include those on the perfect crystal, and any on an element, but not those behind its hull of competing phases."]}}